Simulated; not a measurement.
{"material": "amorphous In₄₃Zn₃₉Sn₁₈ oxide", "nominal_atomic_percent": {"In": 17.95, "O": 58.25, "Sn": 7.52, "Zn": 16.28}, "how_its_cells_were_made": "The learned potential PET-MAD-S 1.6 cooled 6 melts of about 100 atoms (starting temperature 2800 to 3400 K) at 61 to 210 K/ps, with its pressure corrected to DFT's, to 45% of their starting temperature, and then to 300 K in a few ps. VASP, in r²SCAN+rVV10 without spin, then relaxed each glass's atoms and volume at 0 K. Springs kept the hot anions from pairing. So fast a quench leaves more disorder than a real glass has, and the composition may really crystallise or unmix.", "cell": "Number 6 of 6. One cell's values scatter about the glass's.", "atoms_in_the_cell": {"In": 18, "O": 57, "Sn": 7, "Zn": 16}, "structure": {"method": "A learned potential's quench, last relaxed in r²SCAN+rVV10 by our DFT code.", "cubic_cell_side_angstrom": 10.783, "positions_angstrom": {"In": [[7.56, 0.77, 7.21], [10.58, 1.26, 1.12], [4.01, 1.14, 7.52], [7.03, 4.17, 2.79], [3.07, 4.16, 8.36], [0.5, 6.83, 8.48], [10.19, 5.81, 0.69], [2.97, 10.66, 4.26], [1.46, 5.27, 5.6], [0.91, 2.12, 6.03], [2.27, 3.25, 2.65], [6.28, 3.58, 7.95], [0.84, 8.9, 0.95], [6.42, 9.0, 4.13], [9.25, 7.09, 3.67], [1.99, 7.23, 3.35], [5.22, 1.25, 2.32], [5.45, 9.06, 7.09]], "O": [[9.89, 5.11, 9.38], [9.77, 2.52, 10.5], [7.88, 2.37, 8.52], [0.12, 1.5, 7.87], [7.78, 0.22, 10.72], [5.07, 7.76, 5.37], [9.42, 2.14, 2.58], [3.67, 10.2, 6.23], [1.7, 7.42, 5.36], [4.47, 0.6, 0.53], [10.74, 3.91, 6.93], [5.58, 4.85, 4.4], [7.1, 9.78, 6.01], [8.81, 5.33, 2.27], [0.93, 6.99, 10.52], [0.98, 0.21, 5.14], [8.9, 1.35, 5.68], [6.12, 8.92, 0.63], [7.65, 7.11, 5.08], [10.36, 5.57, 4.66], [2.84, 2.74, 6.72], [8.4, 3.77, 4.41], [9.69, 8.87, 4.79], [2.62, 5.17, 3.84], [9.93, 10.07, 1.93], [2.85, 8.81, 0.26], [7.19, 10.76, 3.02], [0.24, 10.43, 10.46], [1.8, 1.55, 1.46], [3.92, 8.11, 8.15], [9.32, 10.04, 7.64], [0.12, 7.32, 2.27], [1.28, 8.8, 8.09], [7.72, 8.09, 2.56], [1.7, 3.25, 9.63], [5.73, 10.76, 8.34], [3.62, 7.1, 2.07], [3.9, 5.55, 10.02], [6.59, 7.33, 7.88], [4.68, 9.95, 3.22], [4.05, 3.74, 1.7], [7.61, 5.02, 7.04], [6.6, 5.03, 9.57], [6.61, 2.93, 0.93], [0.87, 3.2, 4.3], [0.57, 4.36, 1.77], [4.63, 2.97, 9.3], [8.52, 7.06, 10.6], [1.83, 9.39, 2.93], [5.69, 2.08, 6.55], [4.85, 5.1, 7.21], [2.56, 0.42, 8.91], [6.29, 2.38, 3.62], [9.45, 7.09, 7.61], [5.96, 5.57, 1.56], [3.6, 1.85, 3.81], [1.97, 5.74, 7.57]], "Sn": [[5.23, 4.2, 0.15], [8.1, 6.2, 8.8], [6.12, 6.1, 5.91], [7.94, 9.8, 1.47], [0.3, 10.46, 8.53], [10.63, 3.25, 8.9], [10.06, 3.94, 3.27]], "Zn": [[4.93, 6.52, 8.68], [0.1, 9.82, 3.65], [7.87, 2.17, 10.47], [9.14, 4.55, 6.01], [8.58, 8.37, 6.46], [9.87, 10.54, 5.78], [2.79, 1.52, 10.57], [4.3, 9.04, 1.53], [2.67, 8.4, 6.59], [3.02, 9.37, 9.26], [4.93, 2.91, 4.94], [6.93, 7.08, 0.95], [2.87, 6.78, 0.27], [4.38, 5.49, 2.91], [8.08, 1.57, 3.97], [5.88, 10.58, 10.24]]}}, "density": {"method": "The volume that VASP's r²SCAN+rVV10 gave after the learned potential's quench.", "known_error": "It was 4% from the measured density (root mean square) in 45 oxide glasses and dense films.", "g_per_cm3": 6.43}, "thermal_conductivity": {"method": "Calculated by the harmonic theory of Allen and Feldman, in r²SCAN+rVV10 without spin, by our plane-wave PAW DFT code. That relaxed the cell's atoms again at its volume, to 0.003 eV/Å, and found its force constants by perturbation theory, at 500 eV and Γ. They were interpolated to 4×4×4 wavevectors, with the long-ranged forces of the Born charges. A mode's diffusivity sums its couplings to the others by the heat flux, and we gave that sum's delta function a Gaussian's standard deviation of 1 meV, which is four spacings of the lower half of the modes. The modes have Bose–Einstein statistics, and the structure is frozen at every temperature. Anharmonicity, the long free paths of sound waves, any electrons' heat and a film's interfaces are left out.", "known_error": "It usually reads low, and it failed its check on films. For about 55 bulk oxide glasses at room temperature, it gave a median 0.8 of the measured value, and 0.65 to 1.1 for eight in ten. About a quarter of those were measured as diffusivities, which we multiplied by our own heat capacities. For 19 oxide and nitride films the median was 0.8 too, but that range was 0.5 to 1.6, and it predicted the changes between one laboratory's films no better than assuming none. In–Zn and In–Ga–Zn oxides read 0.45 to 0.75, and no oxide of Hf or Zr could be checked. Other temperatures are nearly unchecked, and the cold values can be much lower still, as Si₃N₄'s was at 100 K.", "at_300_k_w_per_m_k": 0.766, "along_x_y_and_z_at_300_k_w_per_m_k": [0.765, 0.738, 0.796], "by_temperature_w_per_m_k": {"100 K": 0.44, "150 K": 0.573, "200 K": 0.663, "250 K": 0.725, "300 K": 0.766, "400 K": 0.816, "500 K": 0.843, "600 K": 0.858}}, "dielectric_response": {"method": "Perturbation theory in r²SCAN+rVV10 by our DFT code, on a shifted 2×2×2 mesh, with the ions' part from the harmonic modes at Γ. One soft mode can dominate that part in a cell.", "known_error": "These weren't themselves checked against measurements. In 356 oxide cells both constants were a median 2% above those of a method in VASP, whose static constant erred by about 25% against measured oxides. That one was 1.6 to 1.8 times too high for five of nine films with much La or Zr, and only 0.4 to 0.6 of the four highest measured constants, those of Nb₂O₅, SrTa₂O₆, LaLuO₃ and a bismuth borate.", "electronic_dielectric_constant": 4.38, "static_dielectric_constant": 15.7, "mean_born_charges_e": {"In": 3.26, "O": -2.11, "Sn": 3.89, "Zn": 2.16}}, "notes_on_the_results": {"remarks": ["1 of the 6 melts showed Bragg peaks at first, and ended amorphous only when cooled again, faster."]}, "run_times": ["r²SCAN+rVV10 relaxation, perturbation theory with a field and Allen–Feldman sums in our DFT code (98 atoms): 628 s on 16 vCPUs (Intel Xeon)."]}